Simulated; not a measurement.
{"formula": "Ra3RhO6", "space_group": "C2/m", "property": "band gap", "method": {"name": "HSE06, without phonons or spin–orbit coupling", "program": "dft", "known_error": "In our one test on a magnet of a 4d or 5d metal HSE06's gap was about 2 eV wider than the measured one, and in 44 magnetic insulators of 3d metals it missed by 0.7 eV on average."}, "notes": ["Whether the gap is direct is judged in the zone of the magnetic cell, which is twice as large as the crystal's primitive cell and folds its bands.", "Spin–orbit coupling, which is left out, may change this gap.", "The remaining notes are on the crystal's structure and ground state.", "Nearly all the compounds of Ra from which the hull is built are copies of like elements' compounds, so a missing competing phase is likelier than usual.", "The magnetic orders were compared without spin–orbit coupling, which is strong on Rh, and can change which is lowest.", "r²SCAN can choose the wrong magnetic order, or give one to a crystal that really has none."], "caution": "Some of these results are doubtful; see the notes after them.", "structure": {"cell": {"a": 10.655, "b": 6.152, "c": 6.483, "beta": 123.18}, "sites": [["Ra", "2a", 0, 0, 0], ["Ra", "4i", 0.2395, 0, 0.7255], ["Rh", "2d", 0, 0.5, 0.5], ["O", "4i", 0.2954, 0, 0.2182], ["O", "8j", 0.05, 0.2773, 0.3445]], "relaxed_in": "r²SCAN", "starting_structure": "a guess, made by putting other elements into another crystal's structure, with its cell estimated from like compounds, by learned potentials and a fit to DFT's volumes"}, "values": {"band_gap_eV": 1.34, "gap_type": "indirect", "least_direct_gap_eV": 1.57, "band_gap_with_spin_orbit_eV": null}, "ground_state": {"method": "r²SCAN", "program": "dft", "energy_above_hull_meV_per_atom": 28, "band_gap_eV": 0.54, "band_gap_with_spin_orbit_eV": 0.54, "magnetic_order": "antiferromagnetic"}, "notes_on_the_results": {"notes": ["HSE06 can hold up moments and open a false gap in a compound of a 4d or 5d metal that is really a metal, as many ruthenates and molybdates are.", "HSE06 with spin–orbit coupling isn't set up here for magnets. The change that the coupling makes in r²SCAN would leave a gap of 1.34 eV, but what it does to this partly filled shell there needn't hold in HSE06."]}, "run_times": {"this_property": ["HSE06 single point with band energies (20 atoms, 12 k-points, bands at 8 k-points, spin-polarised): 27 s on 32 vCPUs (Intel Xeon)."]}}